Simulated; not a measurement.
{"formula": "TlGaTeO6", "space_group": "P-31c", "property": "spin–orbit splittings at the band edges", "method": {"name": "r²SCAN with spin–orbit coupling", "program": "dft", "known_error": "In our tests on 11 semiconductors with no atom heavier than tellurium, r²SCAN's split-off energies were typically 5% under the measured ones (in Carrier and Wei, arXiv:cond-mat/0403409), while its gaps are usually too narrow, and its spin splittings have had only one test against measurement (Sakano et al., arXiv:1205.3005)."}, "notes": ["The bands, and so the gap, were made self-consistent with spin–orbit coupling, with no atom moved.", "The crystal has an inversion, which with time reversal keeps every level twofold, so no band's spins are split.", "Coordinates of k are in the reciprocal axes of the conventional cell."], "structure": {"cell": {"a": 5.138, "c": 9.457}, "sites": [["Tl", "2b", 0, 0, 0], ["Ga", "2c", "1/3", "2/3", 0.25], ["Te", "2d", "2/3", "1/3", 0.25], ["O", "12i", 0.0068, 0.3683, 0.6379]], "relaxed_in": "r²SCAN", "starting_structure": "a calculated one from the Alexandria database"}, "values": {"r²SCAN_gap_without_the_coupling_eV": 1.08, "r²SCAN_gap_with_the_coupling_eV": 1.09, "valence_top_at": "near k = (0.54, −0.12, 0.25)", "conduction_bottom_at": "Γ", "valence_spin_splitting_meV": 0, "valence_spin_splitting_coefficient_α_eV_Å": 0, "conduction_spin_splitting_meV": 0, "conduction_spin_splitting_coefficient_α_eV_Å": 0}, "ground_state": {"method": "r²SCAN", "program": "dft", "energy_above_hull_meV_per_atom": 3, "magnetic_order": "none"}, "notes_on_the_results": {"notes": ["Without the coupling, neither edge is a threefold level that lies clear of the other bands, so no split-off energy is given.", "The remaining notes are on the crystal's structure and ground state.", "At its size, the gap in r²SCAN is typically 20 to 40% too narrow, by our tests, and can be under half the real one."]}, "run_times": {"this_property": ["r²SCAN+SOC single point with band energies (18 atoms, 48 k-points, with a search for the band edges over many further k-points): 10 s on 16 vCPUs (AMD EPYC)."]}}